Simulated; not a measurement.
{"step": "AlI3* → AlI2* + I*", "face": "Cu(111)", "about": "Part of a network of reactions for the thermal atomic layer deposition of Cu on itself. The slab was cut from the crystal at rev-vdW-DF2's lattice (a = 3.608 Å), and is 6.2 Å thick, with its lowest 50% of atoms held. In rev-vdW-DF2's tests of this slab with Cl, CO and an adatom, a finer k-mesh than the energies' moved an energy of adsorption by up to 0.02 eV (1.4%), a wider cell (where the site was the same) by 0.03 eV (2.2%), and more held layers by 0.04 eV (3.0%), where the percentages are of those energies' mean size.", "method": "Plane-wave PAW DFT in our DFT code. rev-vdW-DF2 made the structures and vibrations, from starts that learned potentials proposed, and r²SCAN+rVV10, optB88-vdW and RPBE are single points on those structures. optB88-vdW is close kin to rev-vdW-DF2, so their agreement shows little, and RPBE has no dispersion, so it binds large fragments too weakly. A star marks what is adsorbed. Each fragment is alone in its cell on a clean face, where a film that grows is crowded and rough. Energies are electronic, with no zero-point energy unless they say so. The slab is Cu64, with its lowest 32 atoms held, in a cell of 0.90 nm² by 22.5 Å, with a dipole correction. Its k-mesh is 2×2 shifted for structures and 4×4 shifted for energies, which are extrapolated from a Gaussian smearing of 0.2 eV. Each energy had a search for lower electronic states. rev-vdW-DF2's also tested for a magnet, and the other methods have spin only where it found one. Wavenumbers are with the slab held still, so by the reduced mass the stretch of a bond to one of its atoms is too low, by up to about half where that atom is much the lighter. Reactants and products are each at their lowest found, and apart, from runs that aren't among those timed here. For a metal complex that any cycle doses, a whole silane, H2, O2, O3 and N2O, that is only among the forms in which it lands from the gas. Free molecules and solids were relaxed in rev-vdW-DF2 too, in cells and meshes of their own, and each method has one cutoff for them and the slab. Atoms count as bonded within 1.22 times the sum of their covalent radii plus 0.1 Å, and hollows of different stacking aren't told apart.", "search": "The learned potential PET-MAD began 18 scans and 40 guesses with the bonds half made, and refined the lowest, which it also tried at 24 other places. Another learned potential climbed from 32 copies of the lowest tops. DFT tried 4 of the lowest paths, and a lower one may exist. Moves between sites and conformers are taken to be faster than the step. One calculator jumped between all these structures, which is the likely cause of any warning on its trajectory's energy.", "known_errors": ["Against 15 barriers of small molecules on Ru, Rh, Ir and NiAl, derived from measurements (three are those of functionals that match molecular beams, one of them RPBE), the mean absolute error was 0.41 eV (46% of the mean size) in rev-vdW-DF2, 0.50 (55%) in r²SCAN+rVV10, 0.35 (39%) in optB88-vdW and 0.16 (18%) in RPBE. On average rev-vdW-DF2 put the 7 from the gas 0.56 eV (77%) too low, the 5 splittings on the surface 0.29 eV (31%) too low and the 3 recombinations 0.28 eV (22%) too high. In rev-vdW-DF2, 29 differences between them of over 0.2 eV (0.87 on average) were 58% off, and 86% had the right sign. So rev-vdW-DF2 missed our pass mark (0.2 eV and 25%, with differences under 50% off and 85% right in sign). RPBE met it. Trends between faces are barely tested. No measured case had a halogen, a precursor or a large ligand, or was on Mo or a silicide.", "In all 26 whole reactions that were checked against tabulated enthalpies (of metal halides, carbonyls and RuO₄), all four methods put the way from the gaseous precursor to the film too far uphill, by a mean 1.6 to 1.9 eV a molecule (47% to 57% of the mean size). Their spread doesn't show this error, and how it's shared among the steps is unknown.", "A random 162 steps were searched again on PET-MAD alone, about three times as hard and from another seed. In rev-vdW-DF2 its top was over 0.1 eV lower (about 14% of a typical barrier) in 24, and that much higher in 11. Only 10 of the lower ones were converged saddles that lead to the products, and those were at most 0.5 eV lower.", "As a test of the program alone, VASP made r²SCAN+rVV10 single points on the same structures for 1099 steps of smaller fragments without spin. Its barriers differed from our DFT code's by a mean 0.004 eV (0.6% of their mean size), and by at most 0.03."], "outcome": "The top is a saddle that was converged on DFT's forces, with a negative curvature along its mode. DFT relaxations from its two sides gave the structures before and after it. Those could stop at 0.05 eV/Å, so either may be a shelf and no true minimum.", "top_above_the_reactants_eV": {"rev-vdW-DF2": 0.08, "r²SCAN+rVV10": 0.09, "optB88-vdW": 0.09, "RPBE": 0.1, "range": "0.02 eV, of values near zero (0.01 eV without RPBE)"}, "top_above_the_free_molecule_eV": {"rev-vdW-DF2": -2.28, "r²SCAN+rVV10": -2.8, "optB88-vdW": -2.25, "RPBE": -0.85, "range": "1.95 eV, 95% of their mean size (0.55 eV without RPBE)", "signs": "agree"}, "reaction_energy_eV": {"rev-vdW-DF2": 0.03, "r²SCAN+rVV10": -0.01, "optB88-vdW": 0.04, "RPBE": -0.04, "range": "0.08 eV, of values near zero (0.05 eV without RPBE)", "signs": "differ, but only by RPBE's"}, "rates": {"about": "By transition-state theory, at kT/h over the highest in free energy of the top and the two sides, with no tunnelling, diffusion or count of equivalent paths. Where two fragments meet, a constant is per site, and is to be multiplied by both coverages. The adsorbate's atoms vibrate harmonically on a rigid slab, with imaginary modes and those under 50 cm⁻¹ raised to that, which understates the entropy of what is loosely bound.", "°C": [200, 300, 400], "forward": {"rev-vdW-DF2_zero_point_change_to_the_top_eV": -0.01, "rev-vdW-DF2_prefactor_over_the_top_at_300_°C_per_s": "2.7e+12", "log10_rate_constant_per_s": {"rev-vdW-DF2": [11.6, 11.7, 11.8], "r²SCAN+rVV10": [11.5, 11.7, 11.8], "optB88-vdW": [11.5, 11.7, 11.8], "RPBE": [11.4, 11.6, 11.8], "range": [0.2, 0.1, 0.0], "range_without_RPBE": [0.1, 0.0, 0.0]}}, "backward": {"rev-vdW-DF2_zero_point_change_to_the_top_eV": -0.01, "rev-vdW-DF2_prefactor_over_the_top_at_300_°C_per_s": "2.5e+12", "log10_rate_constant_per_s": {"rev-vdW-DF2": [11.9, 12.0, 12.0], "r²SCAN+rVV10": [11.4, 11.6, 11.7], "optB88-vdW": [12.0, 12.0, 12.1], "RPBE": [11.0, 11.3, 11.5], "range": [1.0, 0.7, 0.6], "range_without_RPBE": [0.6, 0.4, 0.4]}}, "from_the_gas": {"about": "Of an ideal gas that is trapped at every collision, and then either leaves or takes this step, on 15 sites a nm².", "collisions_per_site_and_s_at_10_Pa": [4000.0, 3600.0, 3400.0], "log10_chance_per_collision": {"rev-vdW-DF2": [0.0, 0.0, 0.0], "r²SCAN+rVV10": [0.0, 0.0, 0.0], "optB88-vdW": [0.0, 0.0, 0.0], "RPBE": [0.0, 0.0, 0.0], "range": [0.0, 0.0, 0.0], "range_without_RPBE": [0.0, 0.0, 0.0]}}}, "in_rev-vdW-DF2": {"apart": {"AlI3*": "Al to 3 Cu; I to 3 Cu (×2)", "AlI2*": "Al to 3 Cu; I to 3 Cu", "I*": "I to 3 Cu"}, "along_the_path": {"before": {"eV_against_the_top_on_the_structures_mesh": -0.09, "parting_Al1–I2_Å": 2.83, "bonded": "Al to 3 Cu; I to 3 Cu (×2)"}, "top": {"eV_against_the_top_on_the_structures_mesh": 0.0, "parting_Al1–I2_Å": 3.5, "bonded": "Al to 4 Cu; I to 3 Cu (×2)"}, "after": {"eV_against_the_top_on_the_structures_mesh": -0.05, "parting_Al1–I2_Å": 4.15, "bonded": "Al to 3 Cu; I to 3 Cu; I to 2 Cu"}}, "at_the_top": {"bonds_to_the_slab_Å": {"Al1–Cu(s)": [2.4, 2.44, 2.84, 2.96], "I2–Cu(s)": [2.67, 2.75, 2.76], "I3–Cu(s)": [2.76, 2.79, 3.04]}, "own_bonds_Å": {"Al1–I3": 2.88, "Al1–I4": 2.5}, "bader_charge_e": 0.15, "bader_charges_e": {"Al1": 1.49, "I2": -0.29, "I3": -0.38, "I4": -0.68}, "work_function_eV": {"clean": 5.02, "with_it": 4.98}, "d_band_centre_of_the_bonded_atoms_when_clean_eV": -2.44, "largest_move_of_a_slab_atom_Å": 0.13, "wavenumbers_cm-1": "62i 19 21 31 38 45 53 76 89 104 185 398", "structure_Å": "Al1 0.00 0.00 1.98; I2 -2.11 -2.77 2.32; I3 2.02 -2.00 2.44; I4 -0.38 0.94 4.26; Cu(s) -1.99 -1.13 0.11; Cu(s) 0.54 -1.19 -0.08; Cu(s) -0.75 1.05 -0.04; Cu(s) 1.78 1.04 0.03; Cu(s) -0.75 -3.44 0.02; Cu(s) -3.33 -3.41 0.04; Cu(s) 1.81 -3.42 0.04; Cu(s) 3.11 -1.17 0.04"}}, "doubts": ["Some of these results are doubtful; see the notes after them."], "notes_on_the_results": {"doubts": ["On PET-MAD the molecule broke as it landed in 21 of 112 tries, so it probably also has a faster way to split than this one."]}, "run_times": ["a search for a fragment's poses with the learned potential PET-MAD (68 atoms): 1,120 s on 16 vCPUs (Intel Xeon).", "a search for a step's saddles with the learned potential PET-MAD (68 atoms): 571 s on 16 vCPUs (AMD EPYC).", "rev-vdW-DF2 search for a saddle and its ends in our DFT code, with the learned potential PET-MAD choosing the steps, 2 runs (68 atoms): 532 to 1,589 s each on 16 vCPUs (AMD EPYC, Intel Xeon).", "rev-vdW-DF2 relaxation of a slab in our DFT code (64 atoms): 33 s on 16 vCPUs (AMD EPYC).", "rev-vdW-DF2 single point on a slab in our DFT code, with a search for lower electronic states, 3 runs (64 to 68 atoms): 61 to 379 s each on 16 vCPUs (AMD EPYC, Intel Xeon).", "r²SCAN+rVV10 single point on a slab in our DFT code, with a search for lower electronic states, 2 runs (64 to 68 atoms): 156 to 197 s each on 16 vCPUs (AMD EPYC).", "optB88-vdW single point on a slab in our DFT code, with a search for lower electronic states, 2 runs (64 to 68 atoms): 51 to 77 s each on 16 vCPUs (AMD EPYC).", "RPBE single point on a slab in our DFT code, with a search for lower electronic states, 2 runs (64 to 68 atoms): 42 to 43 s each on 16 vCPUs (AMD EPYC).", "searches for saddles and their ends with a learned potential, and not DFT (68 atoms): 12 s on one shared H100.", "rev-vdW-DF2 force constants of an adsorbate by finite differences in our DFT code (68 atoms): 368 s on 16 vCPUs (AMD EPYC)."]}